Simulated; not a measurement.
{"formula": "KSb4F13", "space_group": "I-4", "property": "Mössbauer parameters", "of": {"nucleus": "121Sb"}, "method": {"name": "r²SCAN", "program": "dft", "known_error": "In our tests its isomer shifts missed 16 measured ones by 0.5 mm/s on average, and its quadrupole couplings missed 83 measured ones of various elements, three of them Sb's, by 10% in the median."}, "notes": ["The parameters are for atoms at rest. Velocities are for the γ ray of 37.13 keV. The coupling is eQVzz, for the ground level's tabulated quadrupole moment Q of −543 mb (Stone, IAEA, INDC(NDS)-0833, 2021).", "The isomer shift is against InSb, from the density at the nucleus by a straight line that is fitted to the measured shifts of 16 sites. In our tests that line put InSb itself at +0.47 mm/s, and not at zero. How well it ranks similar crystals hasn't been tested.", "Spin–orbit coupling is left out, which can move the gradients at and beside Sb. In our tests it moved some heavy elements' by next to nothing, and Bi's in Bi₂Se₃ by over half.", "The remaining notes are on the crystal's structure and ground state.", "The gap of a halide in r²SCAN is typically 25 to 35% too narrow, by our tests."], "structure": {"cell": {"a": 9.551, "c": 6.371}, "sites": [["K", "2a", 0, 0, 0], ["Sb", "8g", 0.0241, 0.2979, 0.497], ["F", "2c", 0, 0.5, 0.25], ["F", "8g", 0.0709, 0.8501, 0.6633], ["F", "8g", 0.0846, 0.3675, 0.9032], ["F", "8g", 0.0959, 0.7701, 0.2713]], "relaxed_in": "r²SCAN", "starting_structure": "a calculated one from the Materials Project"}, "values": {"sites": {"Sb": {"isomer_shift_mm_per_s": -6.87, "quadrupole_coupling_mm_per_s": 16.05, "Vzz_1e21_V_per_m2": -36.6, "asymmetry": 0.11, "Vzz_axis": "at right angles to c"}}}, "ground_state": {"method": "r²SCAN", "program": "dft", "energy_above_hull_meV_per_atom": 0, "magnetic_order": "none"}, "notes_on_the_results": {"notes": ["By Löwdin's projections, Sb's valence shell holds 1.79 s and 1.48 p electrons, of which the p orbital along the axis of Vzz holds 0.65 electrons, and the two across it 0.41 each on average. These counts move charge from anions to cations, so they compare only between sites with like neighbours, and to about 0.03 electron. In our tests such counts followed large changes of a gradient, but not always those of about 10%. In a few test crystals an s electron was worth about −19 mm/s of shift, and a p electron +1."]}, "run_times": {"this_property": ["r²SCAN single point with electric field gradients (18 atoms, 160 k-points): 27 s on 4 vCPUs (AMD EPYC).", "r²SCAN single point (18 atoms, 160 k-points): 33 s on 4 vCPUs (AMD EPYC).", "Together these used 4.0 vCPU-minutes."]}}